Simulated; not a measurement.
{"formula": "Pd3Zn3Si", "space_group": "R-3m", "property": "orbital make-up of the electronic states", "method": {"name": "r²SCAN, with Löwdin's projections of the states", "program": "our DFT code", "known_error": "In our tests on 61 crystals, our DFT code and VASP agreed within 0.05 eV on a centre and 1 point on a share nine times in ten, but another choice of orbitals often changes a share by 10 to 60% of itself, and typically moves a centre by 0.1 eV, or by 0.3 for an early metal's d and 0.7 for a metal's p."}, "notes": ["Our DFT code projects the states on free atoms' orbitals, made orthogonal by Löwdin's method, and our own script averages over energy, so counts and shares are approximate.", "A shell's centre is the mean energy of the middle 80% of its filled states, over all its element's atoms, and its marks are the means around their 10% and 90% points. Its count includes its share of the bonds, so a formally empty shell has one too.", "In our tests against measurement (in arXiv:1505.05245 and arXiv:2007.11150), r²SCAN put the d states of Zn and Cd 1.6 to 3.2 eV too high.", "Energies are from the Fermi level, and states are counted down to −12 eV, or −17 for Zn 3d and Si 3p. A shell may have gaps between its marks, so its centre is a mean and needn't be a level. Weight in a distant band can pull a mark far out, and the centre too.", "Densities of states are of both spins, and are converged to about 5%, except beside narrow peaks and in dips. Those at the Fermi level are averaged over about 0.1 eV, so beside a steep edge they take in its tail."], "caution": "Some of these results are doubtful; see the notes after them.", "values": {"filled_shells": {"Pd 4d": {"electrons_per_atom": 9.5, "centre_eV": -3.87, "lower_mark_eV": -6.2, "upper_mark_eV": -2.3}, "Zn 3d": {"electrons_per_atom": 10.0, "centre_eV": -7.69, "lower_mark_eV": -8.1, "upper_mark_eV": -6.9}, "Si 3p": {"electrons_per_atom": 3.1, "centre_eV": -4.0, "lower_mark_eV": -7.3, "upper_mark_eV": -0.6}}, "states_at_the_fermi_level_per_eV_per_atom": 0.32, "mean_states_per_eV_per_atom_in_ranges_from_the_fermi_level": {"−1.5 to 0 eV": 0.33, "−0.3 to 0 eV": 0.34, "0 to 0.3 eV": 0.37, "0 to 1.5 eV": 0.31}, "shares_at_the_fermi_level_percent": {"Pd 4d": 25, "Si 3p": 23, "Zn 3d": 1, "the rest": 51}, "states_at_the_fermi_level_per_eV_per_atom_of_its_element": {"Pd 4d": 0.19, "Zn 3d": 0.006, "Si 3p": 0.52}}, "structure": {"cell": {"a": 8.342, "c": 5.278}, "sites": [["Pd", "9d", 0.5, 0, 0.5], ["Zn", "9e", 0.5, 0, 0], ["Si", "3a", 0, 0, 0]], "relaxed_in": "r²SCAN", "starting_structure": "a calculated one from the Alexandria database"}, "ground_state": {"method": "r²SCAN", "program": "our DFT code", "energy_above_hull_meV_per_atom": 101, "magnetic_order": "none"}, "notes_on_the_results": {"notes": ["Within 1.5 eV of the Fermi level the density of states, per eV and atom and averaged over about 0.1 eV, is highest (0.57) at −1.05 eV. It stays above half of that from −1.23 to +0.78 eV. Within 1.5 eV of the Fermi level it is lowest (0.16) at the lower end of that range.", "The rest of the states lies in shells that aren't named, such as most elements' outer s, or in no orbital, as between the atoms. At the Fermi level it is so large that the named shells are a poor description. Most metals' empty p shells aren't projected on, so their neighbours' counts and shares take in part of that weight."]}, "run_times": {"this_property": ["Our DFT code, r²SCAN single point with density of states (7 atoms, 8×8×8 k-mesh, 16×16×16 k-mesh for the density of states): 22 s on 16 vCPUs (Intel Xeon)."]}}